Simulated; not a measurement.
{"formula": "Ba(OH)Br", "space_group": "Pnma", "property": "point defect", "of": {"defect": "H vacancy"}, "method": {"name": "r²SCAN supercell at one k-point, searched from several starting structures in PBEsol, corrected for its size, and set against HSE06's band edges", "program": "VASP 6.6.1, with our DFT code for the band edges and the permittivity, and pydefect 0.10.1 for the correction"}, "notes": ["Charges from +1 to −1 were calculated, in a supercell of 64 atoms whose images lie 11.6 Å apart. There, at one mean-value k-point, away from Γ, VASP relaxed seven defect structures with PBEsol, and then, with r²SCAN, the best at each charge that the defect held. A relaxation stops, often at its first step in the second functional, once it is predicted to gain under 4 meV more in the first or 8 meV in the second, and that gain is counted. One that runs out of steps may have up to 50 meV left. The size correction (after Kumagai and Oba) uses a static permittivity of 7.3 to 12.3 by axis.", "The remaining notes are on the crystal's structure and ground state.", "The gap in r²SCAN is typically 20 to 30% too narrow, by our tests."], "caution": "Some of these results are doubtful; see the notes after them.", "structure": {"cell": {"a": 7.606, "b": 4.391, "c": 10.523}, "sites": [["Ba", "4c", 0.1966, 0.25, 0.0919], ["O", "4c", 0.3612, 0.25, 0.4624], ["H", "4c", 0.2645, 0.25, 0.4032], ["Br", "4c", 0.4654, 0.25, 0.8227]], "relaxed_in": "r²SCAN", "starting_structure": "a calculated one from the Materials Project"}, "values": {"host_band_gap_eV": 5.75, "stable_charges": [1, 0, -1], "transition_levels": [{"charges": "+1/0", "above_valence_band_eV": 0.77, "below_conduction_band_eV": 4.98}, {"charges": "0/-1", "above_valence_band_eV": 2.21, "below_conduction_band_eV": 3.54}], "formation_energy_with_fermi_level_at_valence_band_top_eV": {"+1": 0.53, "0": 1.3, "-1": 3.51}, "formation_energy_with_fermi_level_in_mid_gap_eV": 0.63, "growth_for_these_energies": {"favours_the_defect": "most", "chemical_potentials_from_elements_at_0_K_eV": {"H": -1.49}, "in_equilibrium_with": ["O₂ gas at 1000 K and 1 bar", "solid Ba₂OBr₂ from the Materials Project"]}, "opposite_growth": {"chemical_potentials_from_elements_at_0_K_eV": {"H": -0.71}, "in_equilibrium_with": ["H₂ gas at 1000 K and 1 bar"], "adds_to_formation_energy_eV": 0.78}, "unpaired_electrons": {"+1": 2, "0": 1, "-1": 0}, "capture_of_a_carrier": {"charge_before": 0, "captures": "electron", "zero_phonon_line_eV": 3.54, "relaxation_energy_eV": 1.35, "mean_phonon_energy_meV": 22, "huang_rhys_factor": 62.9, "classical_barrier_to_nonradiative_capture_eV": 0.88, "emission_peak_if_radiative_eV": 2.18, "emission_width_at_300_K_eV": 0.64}}, "ground_state": {"method": "r²SCAN", "program": "our DFT code", "energy_above_hull_meV_per_atom": 0, "magnetic_order": "none"}, "notes_on_the_results": {"notes": ["Aligned by the mean electrostatic potential, HSE06's valence-band top lies 0.63 eV below r²SCAN's, and its conduction-band bottom 0.12 eV above r²SCAN's, whose gap is 5.00 eV with the supercell's settings. Unless it is said below, a deep level stays put while those edges move, so its depth changes by that edge's shift.", "At a charge of −1, its nearest O (at first 0.96 Å away) moves about 0.25 Å inwards. At a charge of 0, with one unpaired electron and 91% of the atoms' spin on one O, its nearest O (at first 0.96 Å away) moves about 0.05 Å inwards. At a charge of +1, with two unpaired electrons and 63% of the atoms' spin on one O, one H atom nearby moves 1.0 Å towards the site, and then has 1 O at 0.98 Å, while one other H atom moves 0.9 Å towards the site.", "At a charge of 0 the defect can capture an electron from the conduction-band bottom, which frees 3.54 eV. The atoms then move, by 9.7 amu^½ Å in mass-weighted distance, and give 1.35 eV to phonons, so the emission peaks at 2.18 eV. Of that relaxation, 0.41 eV is the correction for the cell's size, mostly for the ions' polarisation beyond it. The motion and its forces are only those within the cell. By the forces that set off that motion, the phonons' mean energy is 22 meV, and so the Huang–Rhys factor is 63. That makes the band 0.40 eV wide at half its height in the cold, and 0.64 eV at 300 K. The two states' parabolas cross 0.88 eV up, which is the classical barrier to capture without light. Any error in HSE06's gap passes into these energies. Stiff modes rule the phonons' mean energy, so the Huang–Rhys factor is a lower bound. In our tests in GaN, this method's emission peaks were 0.15 to 0.9 eV too low.", "Br₂, H₂ and O₂ are taken as no richer than at 1000 K and 1 bar, and all else is at 0 K. With the Fermi level less than 2.24 eV below the conduction-band bottom its energy is below zero, so it would form until it had pushed the Fermi level back.", "By this method, the last hole at a charge of +1 is bound hardly more deeply, if at all, than one that traps itself in the perfect crystal, which gains 1.10 eV with its self-interaction avoided. So it may belong or pass to the host, and that charge may not be stable. Each charge's spin was chosen at a k-point that splits degenerate levels, and in PBEsol unless another came close there, so a higher one may be the true one. Only the nearest neighbours are listed, so longer bonds may be left out. HSE06 often makes so wide a gap too narrow, by a few tenths of an eV or, in the widest, by over 2 eV, so levels may lie further from one edge or both than is given, and one just inside the true gap may be missed. The edges' error also passes into the formation energies of charged states, and of those with a shallow or localised carrier."], "on_the_method": {"known_error": "This sort of defect wasn't checked systematically, but donors' levels deeper than 0.1 eV were 0.4 eV from measured ones on average, and anion vacancies' 0.6 eV; formation energies were 0.5 eV off for Schottky and Frenkel pairs, nearly all in halides, and a like calculation of neutral oxygen vacancies was 0.8 eV off."}}, "run_times": {"this_property": ["Our DFT code, r²SCAN single point (16 atoms, 36 k-points): 8 s on 4 vCPUs (AMD EPYC).", "Our DFT code, HSE06 single point (16 atoms, 20 k-points): 41 s on 16 vCPUs (AMD EPYC).", "Our DFT code, r²SCAN single point with band energies (16 atoms, 72 k-points, bands at 4 k-points): 14 s on 4 vCPUs (AMD EPYC).", "Our DFT code, r²SCAN DFPT Γ-point phonons, permittivity and Born charges with their ground state (16 atoms, 36 k-points, further k-points of its own for the field's response): 35 s on 16 vCPUs (AMD EPYC).", "pydefect, finite-size charge corrections, 8 runs: 1 to 2 s each on 4 vCPUs, summing to 15 s.", "Its runs, timed or not, include those on the perfect crystal, and any on an element, but not those behind its hull of competing phases."]}}